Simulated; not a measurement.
{"formula": "Cs2CaCdBi2", "space_group": "P-4m2", "property": "refractive index and optical absorption", "method": {"name": "r²SCAN with spin–orbit coupling, by independent particles, with the shift that would give HSE06's gap without the coupling, and without excitons, local fields or phonons", "program": "dft", "known_error": "In our tests it missed 15 measured gaps of compounds of Tl, Pb or Bi by 0.4 eV on average, mostly too low, and eight refractive indices were 4% too high."}, "notes": ["Each transition is smeared by 0.1 eV, which limits how well an onset is placed.", "The remaining notes are on the crystal's structure and ground state.", "The ground state's two gaps alone don't show whether spin–orbit coupling has inverted the bands.", "Without spin–orbit coupling, the gap in r²SCAN+rVV10 of a compound of Pb, Bi or Po can be far wider than the real one, as it is in PbTe and Bi₂Te₃.", "With spin–orbit coupling a gap in r²SCAN+rVV10 is usually too narrow, unless the bands are inverted, so it needn't be nearer the real one than the gap without."], "caution": "Some of these results are doubtful; see the notes after them.", "values": {"refractive_index_at_long_wavelengths": 3.21, "electronic_permittivity": 10.3, "refractive_index_at_589_nm": 3.31, "refractive_index_at_589_nm_by_polarisation": {"across c": 3.29, "along c": 3.38}, "birefringence_at_long_wavelengths": 0.332, "birefringence_at_589_nm": 0.094, "abbe_number": null, "onset_of_direct_absorption_at_1_per_μm_eV": 0.56, "onset_above_band_gap_eV": 0.24, "onset_of_direct_absorption_at_10_per_μm_eV": 1.54, "direct_absorption_at_589_nm_per_μm": 23, "efficiency_of_an_ideal_solar_cell_0.5_μm_thick_by_direct_absorption_percent": 5.2}, "structure": {"cell": {"a": 5.168, "c": 9.056}, "sites": [["Cs", "2g", 0, 0.5, 0.3563], ["Ca", "1a", 0, 0, 0], ["Cd", "1b", 0.5, 0.5, 0], ["Bi", "2g", 0, 0.5, 0.8044]], "relaxed_in": "r²SCAN+rVV10", "starting_structure": "a calculated one from the Open Quantum Materials Database"}, "ground_state": {"method": "r²SCAN+rVV10", "program": "dft", "energy_above_hull_meV_per_atom": 0, "magnetic_order": "none"}, "notes_on_the_results": {"notes": ["Every transition is moved up by 0.13 eV, which without the coupling would make the least direct gap 0.86 eV, as in HSE06. The coupling narrows r²SCAN's least direct gap by 0.43 eV, to 0.30 eV, which the shift makes 0.43 eV. It narrows r²SCAN's band gap by 0.45 eV, and the same change turns the 0.77 eV in HSE06 into 0.32 eV.", "Some polarisation reaches 1 per μm at 0.51 eV, and at 0.82 eV all of them do, a spread of 0.31 eV. By axis, it is first reached at 0.51 eV across c and 0.82 eV along c.", "Up to 7 eV, the mean ε₂, smoothed by 0.1 eV, has a peak of 12 at 3.0 eV.", "Light of 589 nm lies above the direct gap, so the index there is the real part of a complex one, which we haven't tested and which can change fast with the wavelength. The mean index rises by 0.1667 from 656 to 486 nm, for an Abbe number of 13.8, which doesn't count, since the crystal absorbs at or near those wavelengths.", "Sunlight (AM1.5G) offers 68.8 mA/cm² above the band gap of 0.32 eV, of which a film 500 nm thick on a mirror, with no reflection at its front, absorbs 63.1 by direct transitions. With only the radiative loss of a perfect absorber with that gap, a film's efficiency would be 5.2%.", "Without the coupling, by the same functional and shift, absorption would reach 1 per μm at 0.93 eV, which is 0.16 eV above its band gap of 0.77 eV; the spread between polarisations would be 0.38 eV; at 589 nm the absorption would be 25 per μm and the index 3.68; a film's efficiency would be 22.0%."]}, "run_times": {"this_property": ["r²SCAN single point, 2 runs (6 atoms): 12 s (75 k-points) and 17 s (150 k-points) on 4 vCPUs (Intel Xeon).", "r²SCAN single point with band energies, 2 runs (6 atoms, 100 k-points): 15 s (bands at 14 k-points) and 32 s (bands at 79 k-points) on 4 vCPUs (Intel Xeon).", "HSE06 single point (6 atoms, 64 k-points): 9 s on 16 vCPUs (AMD EPYC).", "r²SCAN+SOC single point with band energies (6 atoms, 64 k-points, with a search for the band edges over many further k-points): 12 s on 16 vCPUs (Intel Xeon).", "r²SCAN+SOC ground state and band symmetries (6 atoms, 144 k-points): 53 s on 16 vCPUs (Intel Xeon).", "r²SCAN+SOC single point with independent-particle optics (6 atoms, 128 k-points, 8,192-point k-mesh for the optics, 170 bands): 6.4 min on 16 vCPUs (AMD EPYC).", "r²SCAN single point with independent-particle optics (6 atoms, 128 k-points, 8,192-point k-mesh for the optics, 85 bands): 6.5 min on 16 vCPUs (Intel Xeon).", "r²SCAN single point with independent-particle optics (6 atoms, 128 k-points, 85 bands, k·p interpolation between the k-points): 73 s on 4 vCPUs (Intel Xeon).", "Together these used 3.9 vCPU-hours."]}}